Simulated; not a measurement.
{"formula": "TaOI2", "space_group": "C2/m", "property": "point defect", "of": {"defect": "F on O's site"}, "method": {"name": "HSE06 supercell at one k-point, with the atoms held where r²SCAN+rVV10 left them after a search in PBEsol, and corrected for its size", "program": "VASP 6.6.1, with our DFT code for the band gap and the permittivities, and pydefect 0.10.1 for the correction", "known_error": "Twenty donors' levels were 0.13 eV from measured ones on average, but the eight deeper than 0.1 eV were 0.3 off and the worst 1.2."}, "notes": ["Charges from +1 to −1 were calculated, in a supercell of 48 atoms whose images lie 10.9 Å apart. There, at one mean-value k-point, away from Γ, VASP relaxed ten defect structures with PBEsol, and then, with r²SCAN+rVV10, the best at each charge that the defect held. A relaxation stops, often at its first step in the second functional, once it is predicted to gain under 4 meV more in the first or 8 meV in the second, and that gain is counted. One that runs out of steps may have up to 50 meV left. The size correction (after Kumagai and Oba) uses a static permittivity of 6 to 43 by axis.", "Only the nearest neighbours are listed, so longer bonds may be left out.", "The remaining notes are on the crystal's structure and ground state.", "The gap of a halide in r²SCAN+rVV10 is typically 25 to 35% too narrow, by our tests."], "caution": "Some of these results are doubtful; see the notes after them.", "values": {"host_band_gap_eV": 1.68, "stable_charges": [1, 0], "transition_levels": [{"charges": "+1/0", "above_valence_band_eV": null, "below_conduction_band_eV": null}]}, "structure": {"cell": {"a": 15.443, "b": 3.864, "c": 7.461, "beta": 105.29}, "sites": [["Ta", "4i", 0.0004, 0, 0.2945], ["O", "4i", 0.5007, 0, 0.2874], ["I", "4i", 0.1263, 0, 0.0679], ["I", "4i", 0.1547, 0, 0.5863]], "relaxed_in": "r²SCAN+rVV10", "starting_structure": "a measured one from the Crystallography Open Database"}, "ground_state": {"method": "r²SCAN+rVV10", "program": "our DFT code", "energy_above_hull_meV_per_atom": 0, "magnetic_order": "none"}, "notes_on_the_results": {"notes": ["VASP then ran HSE06 on three of the defect's structures and on the perfect cell, with the atoms held. Those are the states that were stable in r²SCAN or might become so, and the hybrid hasn't tested any other charge. The valence-band top is the perfect cell's highest level, moved by r²SCAN's step from its k-point to the true top, and the gap of 1.7 eV is HSE06's by our DFT code. These values leave out spin–orbit coupling, which narrows the ground state's gap by 0.04 eV.", "A carrier that is widely spread in r²SCAN isn't shown to be localised in the hybrid. In so small a cell its exchange with itself and the size correction then make its level too deep, so that isn't settled.", "As the Fermi level rises through the gap, the defect's charge goes from +1 to 0. (+1/0) isn't settled, and came out 1.56 eV above the valence-band top and 0.12 eV below the conduction-band bottom. No negative state was found to be stable in the gap (though the crossing (0/−1) lies only 0.13 eV inside the conduction band).", "Counting from the valence-band top, the study from r²SCAN+rVV10's energies, in the same gap, has (+1/0) shallow, about 0.049 eV from the conduction-band bottom by a hydrogen-like model.", "At a charge of +1, it has 2 Ta at 2.04 Å, where O had 2 Ta at 1.93 Å. At a charge of 0, with one unpaired electron and 56% of the atoms' spin on three Ta, it has 2 Ta at 2.04 Å, where O had 2 Ta at 1.93 Å.", "At a charge of −1 the extra electrons spread widely from each of the search's usual starting structures that settled in PBEsol, whose conduction band lies too low. So three distorted starting structures were relaxed again at a k-point where that band lies 0.42 eV higher. None gave a settled structure with those electrons localised in the gap. A DX centre isn't ruled out."]}, "run_times": {"this_property": ["Our DFT code, r²SCAN single point (8 atoms, 48 k-points): 9 s on 4 vCPUs (Intel Xeon Platinum 8375C).", "Our DFT code, r²SCAN single point (8 atoms, 200 k-points): 3 s on one H100 GPU.", "Our DFT code, r²SCAN single point with band energies, 4 runs (8 atoms): from 5 s (48 k-points, bands at 10 k-points) to 16 s (48 k-points, bands at 109 k-points) on 4 vCPUs, summing to 38 s.", "Our DFT code, HSE06 single point with band energies (8 atoms, 80 k-points, bands at 4 k-points): 2.5 min on 16 vCPUs (AMD EPYC).", "Our DFT code, r²SCAN DFPT Γ-point phonons, permittivity and Born charges with their ground state (8 atoms, 120 k-points, further k-points of its own for the field's response): 5 s on one H100 GPU.", "pydefect, finite-size charge corrections, 14 runs: 2 to 4 s each on 4 vCPUs, summing to 32 s.", "Its runs, timed or not, include those on the perfect crystal, and the semilocal search for the defect's structures."]}}